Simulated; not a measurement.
{"material": "amorphous Hf₇₄Sr₂₆ oxide", "nominal_atomic_percent": {"Hf": 27.01, "O": 63.5, "Sr": 9.49}, "how_its_cells_were_made": "The learned potential PET-MAD-S 1.6 cooled 6 melts of about 100 atoms (starting temperature 4300 to 4500 K) at 94 to 99 K/ps, with its pressure corrected to DFT's, to 45% of their starting temperature, and then to 300 K in a few ps. VASP, in r²SCAN+rVV10 without spin, then relaxed each glass's atoms and volume at 0 K. Springs kept the hot anions from pairing. So fast a quench leaves more disorder than a real glass has, and the composition may really crystallise or unmix.", "cell": "Number 5 of 6. One cell's values scatter about the glass's.", "atoms_in_the_cell": {"Hf": 27, "O": 63, "Sr": 9}, "structure": {"method": "A learned potential's quench, last relaxed in r²SCAN+rVV10 by our DFT code.", "cubic_cell_side_angstrom": 10.973, "positions_angstrom": {"Hf": [[3.7, 4.44, 10.62], [10.68, 0.53, 7.04], [7.17, 2.94, 0.27], [7.98, 0.49, 9.4], [8.1, 10.56, 5.31], [3.76, 1.86, 1.43], [1.25, 1.13, 10.09], [2.69, 9.93, 7.28], [10.27, 9.38, 2.85], [1.05, 6.13, 9.18], [1.04, 3.68, 1.36], [4.84, 6.25, 7.96], [2.99, 7.06, 5.59], [6.31, 6.29, 10.83], [4.53, 0.48, 9.48], [10.88, 8.1, 6.57], [6.74, 3.38, 3.7], [10.14, 3.52, 9.1], [0.86, 6.72, 3.19], [4.63, 1.25, 4.78], [10.66, 9.29, 9.93], [2.8, 9.82, 3.17], [8.78, 6.2, 8.15], [1.24, 1.45, 4.4], [5.32, 9.19, 5.44], [4.84, 6.86, 2.59], [6.85, 8.68, 8.64]], "O": [[3.0, 0.89, 3.23], [6.81, 1.06, 4.93], [7.63, 4.9, 0.3], [6.83, 9.58, 6.83], [0.72, 10.81, 3.24], [1.28, 8.49, 2.5], [0.78, 7.61, 10.55], [4.39, 6.04, 0.74], [5.44, 4.87, 9.4], [8.65, 0.71, 7.24], [10.4, 7.52, 8.43], [8.91, 4.3, 7.62], [10.15, 0.39, 9.99], [2.82, 9.04, 5.0], [9.39, 6.75, 6.29], [1.64, 4.77, 10.65], [8.37, 2.61, 9.54], [7.87, 7.17, 9.79], [10.75, 2.86, 10.95], [8.83, 10.69, 3.34], [0.37, 2.03, 8.3], [0.87, 3.19, 3.39], [10.05, 5.41, 9.76], [5.8, 5.09, 3.21], [0.14, 5.38, 1.98], [4.35, 0.21, 0.5], [3.71, 5.38, 6.44], [8.68, 9.51, 9.02], [10.54, 1.86, 5.5], [5.0, 7.36, 4.57], [1.86, 7.82, 7.25], [7.1, 9.06, 4.42], [7.91, 2.86, 2.13], [3.11, 5.95, 9.1], [5.22, 3.09, 0.45], [6.55, 7.41, 1.58], [6.84, 6.62, 7.42], [2.87, 6.35, 3.52], [5.39, 3.1, 5.34], [6.11, 1.49, 8.79], [4.36, 8.02, 6.92], [3.05, 3.84, 1.62], [2.85, 2.29, 5.35], [0.51, 9.82, 7.99], [7.6, 0.89, 0.38], [6.31, 10.17, 9.79], [0.65, 4.65, 7.82], [5.12, 2.16, 2.94], [3.88, 9.67, 8.87], [10.0, 9.72, 5.72], [9.89, 7.48, 3.35], [9.81, 9.27, 0.95], [4.33, 10.86, 6.33], [0.89, 6.69, 5.21], [5.33, 7.55, 9.51], [1.47, 0.16, 6.03], [8.07, 4.2, 4.86], [4.83, 10.33, 3.8], [1.67, 1.63, 1.07], [1.42, 10.21, 10.56], [2.64, 0.73, 8.48], [3.19, 2.46, 10.09], [3.97, 8.63, 2.04]], "Sr": [[3.14, 8.38, 10.73], [3.58, 4.14, 4.06], [2.6, 3.12, 7.57], [9.69, 1.19, 1.54], [10.35, 4.34, 5.53], [7.15, 2.77, 7.0], [6.45, 10.08, 1.88], [9.39, 6.62, 0.82], [7.57, 6.64, 4.69]]}}, "density": {"method": "The volume that VASP's r²SCAN+rVV10 gave after the learned potential's quench.", "known_error": "It was 4% from the measured density (root mean square) in 45 oxide glasses and dense films.", "g_per_cm3": 8.31}, "thermal_conductivity": {"method": "Calculated by the harmonic theory of Allen and Feldman, in r²SCAN+rVV10 without spin, by our plane-wave PAW DFT code. That relaxed the cell's atoms again at its volume, to 0.003 eV/Å, and found its force constants by perturbation theory, at 500 eV and Γ. They were interpolated to 4×4×4 wavevectors, with the long-ranged forces of the Born charges. A mode's diffusivity sums its couplings to the others by the heat flux, and we gave that sum's delta function a Gaussian's standard deviation of 1.1 meV, which is four spacings of the lower half of the modes. The modes have Bose–Einstein statistics, and the structure is frozen at every temperature. Anharmonicity, the long free paths of sound waves, any electrons' heat and a film's interfaces are left out.", "known_error": "It usually reads low, and it failed its check on films. For about 55 bulk oxide glasses at room temperature, it gave a median 0.8 of the measured value, and 0.65 to 1.1 for eight in ten. About a quarter of those were measured as diffusivities, which we multiplied by our own heat capacities. For 19 oxide and nitride films the median was 0.8 too, but that range was 0.5 to 1.6, and it predicted the changes between one laboratory's films no better than assuming none. In–Zn and In–Ga–Zn oxides read 0.45 to 0.75, and no oxide of Hf or Zr could be checked. Other temperatures are nearly unchecked, and the cold values can be much lower still, as Si₃N₄'s was at 100 K.", "at_300_k_w_per_m_k": 0.742, "along_x_y_and_z_at_300_k_w_per_m_k": [0.754, 0.79, 0.681], "by_temperature_w_per_m_k": {"100 K": 0.388, "150 K": 0.521, "200 K": 0.62, "250 K": 0.691, "300 K": 0.742, "400 K": 0.804, "500 K": 0.838, "600 K": 0.858}}, "dielectric_response": {"method": "Perturbation theory in r²SCAN+rVV10 by our DFT code, on a shifted 2×2×2 mesh, with the ions' part from the harmonic modes at Γ. One soft mode can dominate that part in a cell.", "known_error": "These weren't themselves checked against measurements. In 356 oxide cells both constants were a median 2% above those of a method in VASP, whose static constant erred by about 25% against measured oxides. That one was 1.6 to 1.8 times too high for five of nine films with much La or Zr, and only 0.4 to 0.6 of the four highest measured constants, those of Nb₂O₅, SrTa₂O₆, LaLuO₃ and a bismuth borate.", "electronic_dielectric_constant": 4.04, "static_dielectric_constant": 17.9, "mean_born_charges_e": {"Hf": 4.73, "O": -2.4, "Sr": 2.62}}, "run_times": ["r²SCAN+rVV10 relaxation, perturbation theory with a field and Allen–Feldman sums in our DFT code (99 atoms): 861 s on 16 vCPUs (AMD EPYC)."]}